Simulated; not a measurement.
{"formula": "RaCe2CoS5", "space_group": "I4/mcm", "property": "refractive index and optical absorption", "method": {"name": "r²SCAN by independent particles, moved to HSE06's gap, without excitons, local fields, phonons or spin–orbit coupling", "program": "dft", "known_error": "We have no test on magnets, and in our tests on 54 other crystals with direct gaps over 1.2 eV, it missed the refractive index measured below the gap by 3% on average."}, "notes": ["Spin–orbit coupling, which is left out, splits a partly filled f shell, and may change the gap and this spectrum markedly.", "HSE06 can open a false gap in a magnetic chalcogenide, pnictide or intermetallic compound of V, Cr, Fe, Co or Ni that is really a metal, or make a real gap far too wide: in one of our tests three times the measured one.", "The onsets share the error of HSE06's gap. In our tests on 44 magnetic insulators of 3d metals, HSE06 missed the measured gap, mostly an edge of absorption, by 0.7 eV on average, and was usually too wide.", "The remaining notes are on the crystal's structure and ground state.", "Nearly all the compounds of Ra from which the hull is built are copies of like elements' compounds, so a missing competing phase is likelier than usual.", "r²SCAN leaves the 4f electron of trivalent Ce at the Fermi level, which can make an insulator a metal. A partly filled 4f shell has several states in r²SCAN, and a calculation can end in one that is up to 0.1 eV per atom above the lowest.", "Beside the open 4f shell of trivalent Ce, Eu or Yb, the gap in r²SCAN usually opens at the 4f levels, and was 4 to 8 times too narrow in our tests on five oxides.", "r²SCAN can choose the wrong magnetic order, or give one to a crystal that really has none."], "caution": "Some of these results are doubtful; see the notes after them.", "values": {"refractive_index_at_long_wavelengths": 2.43, "electronic_permittivity": 5.92, "refractive_index_at_589_nm": 2.64, "refractive_index_at_589_nm_by_polarisation": {"across c": 2.59, "along c": 2.74}, "birefringence_at_long_wavelengths": 0.063, "birefringence_at_589_nm": 0.195, "abbe_number": null, "onset_of_direct_absorption_at_1_per_μm_eV": 2.39, "onset_above_band_gap_eV": 0.0, "onset_of_direct_absorption_at_10_per_μm_eV": 2.44, "direct_absorption_at_589_nm_per_μm": 0, "efficiency_of_an_ideal_solar_cell_0.5_μm_thick_by_direct_absorption_percent": 14.5}, "structure": {"cell": {"a": 7.945, "c": 13.654}, "sites": [["Ra", "4a", 0, 0, 0.25], ["Ce", "8h", 0.164, 0.664, 0], ["Co", "4b", 0, 0.5, 0.25], ["S", "4c", 0, 0, 0], ["S", "16l", 0.1449, 0.6449, 0.3654]], "relaxed_in": "r²SCAN", "starting_structure": "a guess, made by putting other elements into another crystal's structure, with its cell estimated from like compounds, by learned potentials and a fit to DFT's volumes"}, "ground_state": {"method": "r²SCAN", "program": "dft", "energy_above_hull_meV_per_atom": 0, "magnetic_order": "antiferromagnetic"}, "notes_on_the_results": {"notes": ["Every transition is moved up by 2.09 eV, which makes the least direct gap 2.39 eV, as in HSE06. That is also its band gap.", "The transition across r²SCAN's least direct gap is weak: its Kane energy 2|p|²/m is 0.03 eV, as a mean over polarisations (0.01 across c and 0.06 along c). That is summed over the 2 transitions within about 0.03 eV of the lowest. The first transition at that point whose mean Kane energy is 1 eV or more lies 2.55 eV higher. But absorption is strong just above that gap, so the transition across the least direct gap doesn't describe the edge.", "The polarisations' onsets lie close together: their spread, from where one reaches 1 per μm to where all do, is 0.05 eV.", "Up to 9 eV, the mean ε₂, smoothed by 0.1 eV, has peaks of 2.4 at 2.5 eV, 5.0 at 5.0 eV and 8.4 at 8.5 eV.", "The mean index doesn't rise from 656 nm to 486, where it is 2.57 and 2.42, so it has no Abbe number.", "Sunlight (AM1.5G) offers 7.7 mA/cm² above the band gap of 2.39 eV, of which a film 500 nm thick on a mirror, with no reflection at its front, absorbs 7.5. With only the radiative loss of a perfect absorber with that gap, a film's efficiency would be 14.5%. That is as uncertain as the absorption near the edge.", "The shift exceeds the gap that it corrects, so the strength of the absorption near the edge is uncertain. Where that absorption is strong, the index is uncertain too, even at long wavelengths. In a magnet one shift for all transitions is crude, and those within an ion's own shell, which colour many such crystals, are missing. Its magnetic order, with its orbitals, has less symmetry than the given structure, and so adds to any difference between polarisations. Domains, or warmth, would average that part out. r²SCAN misplaces the f levels of Ce, so the transitions from or to them are unreliable.", "The order of its spins splits polarisations that the given structure makes alike, so the spread of the onsets is unsure, and the birefringence may owe something to that order.", "The remaining notes are on the crystal's structure and ground state.", "In its magnetic order, a distortion shifts atoms by up to 0.03 Å, which is averaged out in the structure that is given.", "The ground state's band edges weren't searched for again with spin–orbit coupling, so its gap with that may be too wide."]}, "run_times": {"this_property": ["HSE06 single point with band energies (36 atoms, 8 k-points, bands at 3 k-points, spin-polarised): 3.1 h on 32 vCPUs (Intel Xeon).", "r²SCAN single point with independent-particle optics, with its SCF unconverged, 4 runs (36 atoms, 100 k-points, spin-polarised): from 6.5 min (1 k-point for the optics, 181 empty bands) to 32 min (294 empty bands) on 16 vCPUs, summing to 73 min.", "r²SCAN single point with independent-particle optics, 2 runs (36 atoms, 100 k-points, spin-polarised): 26 min (1 k-point for the optics, 181 empty bands) and 1.9 h (294 empty bands, k·p interpolation between the k-points) on 32 vCPUs.", "Together these used 191 vCPU-hours."]}}